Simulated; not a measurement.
{"formula": "SrCa2PbS4", "space_group": "Imma", "property": "band gap", "method": {"name": "HSE06, without phonons or spin–orbit coupling, but for the values that name the coupling", "program": "dft", "known_error": "In our tests on 56 compounds of Tl, Pb or Bi, HSE06 without spin–orbit coupling missed the measured gap by 0.5 eV on average, and was usually too wide."}, "notes": ["The change that spin–orbit coupling makes to the gap is from HSE06 made self-consistent with it.", "In our tests on 16 gaps under 4 eV, HSE06 with the coupling was 0.2 eV narrower than measured on average, and it can be 1 eV narrower in an ionic crystal.", "Coordinates of k are in the reciprocal axes of the conventional cell."], "structure": {"cell": {"a": 8.236, "b": 8.27, "c": 11.67}, "sites": [["Sr", "4a", 0, 0, 0], ["Ca", "4b", 0, 0, 0.5], ["Ca", "4c", 0.25, 0.25, 0.25], ["Pb", "4d", 0.25, 0.25, 0.75], ["S", "8h", 0, 0.0108, 0.2548], ["S", "8i", 0.2407, 0.25, 0.4948]], "relaxed_in": "r²SCAN+rVV10", "starting_structure": "a calculated one from the Alexandria database"}, "values": {"band_gap_eV": 3.19, "gap_type": "indirect", "valence_top_at": "zone-boundary point k = (0, 0.5, 0.5)", "conduction_bottom_at": "Γ", "least_direct_gap_eV": 3.28, "least_direct_gap_at": "zone-boundary point k = (0, 0.5, 0.5)", "band_gap_with_spin_orbit_eV": 2.89, "gap_type_with_spin_orbit": "direct, or nearly so", "least_direct_gap_with_spin_orbit_eV": 2.89}, "ground_state": {"method": "r²SCAN+rVV10", "program": "dft", "energy_above_hull_meV_per_atom": 21, "band_gap_eV": 2.67, "band_gap_with_spin_orbit_eV": 2.51, "magnetic_order": "none"}, "run_times": {"this_property": ["HSE06 single point with band energies (16 atoms, 3×3×3 k-mesh, bands at 6 k-points): 43 s on 16 vCPUs (Intel Xeon).", "HSE06 single point (16 atoms, 2×2×2 k-mesh): 14 s on 16 vCPUs (Intel Xeon).", "HSE06+SOC single point (16 atoms, 2×2×2 k-mesh): 53 s on 16 vCPUs (Intel Xeon).", "Together these used 29 vCPU-minutes."]}}